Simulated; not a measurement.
{"formula": "Sc8AsP3Se4", "space_group": "R-3m", "property": "orbital make-up of the electronic states", "method": {"name": "r²SCAN, with Löwdin's projections of the states", "program": "our DFT code", "known_error": "In our tests on 61 crystals, our DFT code and VASP agreed within 0.05 eV on a centre and 1 point on a share nine times in ten, but another choice of orbitals often changes a share by 10 to 60% of itself, and typically moves a centre by 0.1 eV, or by 0.3 for an early metal's d and 0.7 for a metal's p."}, "notes": ["Our DFT code projects the states on free atoms' orbitals, made orthogonal by Löwdin's method, and our own script averages over energy, so counts and shares are approximate.", "A shell's centre is the mean energy of the middle 80% of its filled states, over all its element's atoms, and its marks are the means around their 10% and 90% points. Its count includes its share of the bonds, so a formally empty shell has one too.", "Energies are from the Fermi level, and states are counted down to −17 eV. A shell may have gaps between its marks, so its centre is a mean and needn't be a level. Weight in a distant band can pull a mark far out, and the centre too.", "Densities of states are of both spins, and are converged to about 5%, except beside narrow peaks and in dips. Those at the Fermi level are averaged over about 0.1 eV, so beside a steep edge they take in its tail.", "The rest of the states lies in shells that aren't named, such as most elements' outer s, or in no orbital, as between the atoms. Most metals' empty p shells aren't projected on, so their neighbours' counts and shares take in part of that weight.", "The d shell of Sc is wide enough to take in part of the neighbours' states, so its weight in the filled states and at the Fermi level can be too high.", "These states are calculated without spin–orbit coupling, which would split Se 4p."], "values": {"filled_shells": {"Sc 3d": {"electrons_per_atom": 1.9, "centre_eV": -3.29, "lower_mark_eV": null, "upper_mark_eV": -0.3}, "As 4s": {"electrons_per_atom": 1.6, "centre_eV": -11.67, "lower_mark_eV": -11.9, "upper_mark_eV": -10.6}, "As 4p": {"electrons_per_atom": 4.1, "centre_eV": -3.45, "lower_mark_eV": -5.4, "upper_mark_eV": -2.4}, "P 3p": {"electrons_per_atom": 4.1, "centre_eV": -3.6, "lower_mark_eV": -5.3, "upper_mark_eV": -2.6}, "Se 4p": {"electrons_per_atom": 4.8, "centre_eV": -4.66, "lower_mark_eV": -6.0, "upper_mark_eV": -3.1}}, "states_at_the_fermi_level_per_eV_per_atom": 0.41, "mean_states_per_eV_per_atom_in_ranges_from_the_fermi_level": {"−1.5 to 0 eV": 0.17, "−0.3 to 0 eV": 0.37, "0 to 0.3 eV": 0.41, "0 to 1.5 eV": 0.74}, "shares_at_the_fermi_level_percent": {"Sc 3d": 86, "Se 4p": 4, "P 3p": 3, "As 4p": 1, "the rest": 6}, "states_at_the_fermi_level_per_eV_per_atom_of_its_element": {"Sc 3d": 0.7, "As 4s": 0.003, "As 4p": 0.067, "P 3p": 0.055, "Se 4p": 0.073}}, "structure": {"cell": {"a": 7.614, "c": 18.972}, "sites": [["Sc", "6c", 0, 0, 0.2584], ["Sc", "18h", 0.1636, 0.8364, 0.5905], ["As", "3a", 0, 0, 0], ["P", "9e", 0.5, 0, 0], ["Se", "3b", 0, 0, 0.5], ["Se", "9d", 0.5, 0, 0.5]], "relaxed_in": "r²SCAN", "starting_structure": "a calculated one from the Alexandria database"}, "ground_state": {"method": "r²SCAN", "program": "our DFT code", "energy_above_hull_meV_per_atom": 12, "magnetic_order": "none"}, "notes_on_the_results": {"notes": ["Part of Sc 3d lies far down, among the s bands, which pull its lower mark down to −8.3 eV, so that isn't given as a value.", "Within 1.5 eV of the Fermi level the density of states, per eV and atom and averaged over about 0.1 eV, is highest (1.53) at the upper end of that range. Within 1.5 eV of the Fermi level it is lowest (0.013) at −1.45 eV."]}, "run_times": {"this_property": ["Our DFT code, r²SCAN single point with density of states (16 atoms, 6×6×6 k-mesh, 11×11×11 k-mesh for the density of states): 37 s on 16 vCPUs (AMD EPYC)."]}}